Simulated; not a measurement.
{"material": "amorphous TiO₂", "defect": "Re in place of Ti", "method": "These results are calculated by density functional theory, in the hybrid HSE06 unless a key names another functional. The film is modelled by 6 periodic cells, with no surface, which were chosen from 8 for a low energy and a wide gap. First the learned potential PET-MAD-S 1.6 quenched them from the melt at about 50 K/ps, with springs to keep hot anions from pairing. r²SCAN then aged each by keeping whichever of over 100 local disturbances lowered it, and r²SCAN+rVV10 relaxed it to zero stress. Plain r²SCAN then relaxed its atoms once more. Each site is a random Ti atom of a cell. The film only relaxes about the defect, and isn't melted or annealed with it, so an impurity that was there during growth may be bonded otherwise. Our plane-wave PAW DFT code relaxed each charge at fixed volume and spin, first in r²SCAN (500 eV) from distorted starts and from the neighbouring charges' structures, and then in HSE06 (450 eV) from the best of those, at Γ. Spin–orbit coupling and zero-point motion are left out. Charged cells have Kumagai and Oba's correction, and vertical levels that of Gake et al., both in our own code, with the film's dielectric constants from perturbation theory in r²SCAN, at Γ in one to three of its cells.", "known_error": "In our tests, mostly on vacancies, H and main-group guests in oxides and nitrides, a site's thermodynamic level in HSE06 moved by 0.05 eV in VASP at the same structures (root mean square), by 0.2 in a cell four times as large, and by 0.2 with 60% more starts, which moved a mean of six sites by 0.1. Most hardly moved, and a few by 1 eV or more. Those starts moved HSE06's vertical levels by 0.4 eV, and formation energies in both HSE06 and r²SCAN by 0.2, apart from two sites in Si₃N₄. Where we compared them, HSE06's gaps of such cells lay from about 1.5 eV under measured ones (SiO₂ and AlN) to about 1 over (Nb₂O₅), so whether a level near an edge is in a real film's gap isn't settled.", "check_against_measurements": "In HSE06, eleven vertical levels in amorphous oxides were 0.9 eV from measured absorption, photoemission and detrapping energies (root mean square), which misses our bar of 0.6, though an absorption also has the attraction that these leave out. The error in a change was 1.2 eV, against 2.1 for predicting none. HSE06's thermodynamic levels in two silicate glasses failed against redox potentials in melts: under 80% of pairs were in order, and changes were worse than predicting none. A melt compensates each charge and these cells don't, and the errors follow the defect's charge, by about 1 eV for each unit.", "definitions": "A level is the Fermi level at which two relaxed charges are equal in energy, whatever barrier lies between them. A vertical level keeps the atoms of its first charge, and has no attraction between electron and hole. Each method's edges are its own highest filled and lowest empty levels of the same cell with nothing added. They can be tail states, and they and the film's own traps can lie on the miscoordinated atoms that a fast quench leaves. U is the level at which a charge gains an electron less that at which it loses one. It is given only at sites where every carrier is on or beside the defect, and the spin on the Re changes in both steps with no bond between anions made or broken, so its mean needn't be the difference of the mean levels. A carrier counts as spread if under about half of it lies in a sphere of 15 atoms' volume. So small a cell can't hold a shallow, hydrogen-like state. A state with no unpaired electron is spin-restricted. Each method has its own state of each charge, which is the lowest that it found, except that one with a spread carrier has to be 0.7 eV lower to count, and one with a carrier trapped elsewhere 0.5 eV. Charges that weren't tried can be lower, as the film itself can trap further carriers. A bond is any contact within 0.45 Å of the covalent radii's sum that no third atom bridges at over 80°. Formation energies have the Fermi level at the method's own valence edge, and exchange atoms with hcp Re and ω-Ti. They leave out what the glass itself gained, where undoing the defect shows a gain. If the Re held all the change, its formal valence would be the charge plus 4. An atom's spin or share is that in its Voronoi cell.", "charges_tried": ["+3", "+2", "+1", "0", "−1"], "site": "3 of 6", "place_angstrom": [2.11, 5.84, 4.5], "bonds_of_the_Ti_that_was_there_in_r2scan": "O at 1.80, O at 1.85, O at 1.91, O at 1.92, O at 2.21 Å", "the_host_cells_atoms_by_number_of_bonds_in_r2scan": {"O": {"2": 15, "3": 51, "4": 6}, "Ti": {"5": 11, "6": 23, "7": 2}}, "structure_before_relaxing_made_from_the_r2scan_host": {"lattice_angstrom": [[10.487, 0.106, 0.014], [0.114, 10.981, 0.241], [0.017, 0.239, 10.713]], "positions_angstrom": {"O1": [6.76, 10.45, 10.22], "O2": [5.53, 4.83, 2.28], "O3": [4.77, 5.55, 10.15], "O4": [4.25, 8.07, 8.54], "O5": [6.57, 1.28, 1.33], "O6": [2.35, 3.66, 6.35], "O7": [2.44, 10.53, 4.53], "O8": [7.01, 5.62, 9.1], "O9": [0.89, 9.74, 0.11], "O10": [2.96, 9.18, 2.09], "O11": [5.14, 6.14, 7.32], "O12": [2.54, 11.28, 7.85], "O13": [1.26, 11.02, 2.43], "O14": [10.51, 5.24, 1.99], "O15": [5.25, 8.4, 5.93], "O16": [8.03, 5.24, 6.68], "O17": [10.33, 3.77, 10.89], "O18": [1.51, 1.32, -0.18], "O19": [10.34, 4.93, 7.31], "O20": [3.52, 6.74, 1.22], "O21": [10.3, 7.32, 6.8], "O22": [0.78, 2.41, 7.95], "O23": [7.03, 9.34, 4.1], "O24": [3.74, 6.77, 4.85], "O25": [6.07, 3.58, 7.82], "O26": [4.7, 3.18, 0.64], "O27": [0.74, 2.7, 3.22], "O28": [9.84, 6.08, 9.46], "O29": [2.83, 9.12, 6.83], "O30": [0.33, 7.08, 0.6], "O31": [8.21, 10.33, 1.95], "O32": [8.21, 3.77, 2.57], "O33": [4.35, 1.87, 6.59], "O34": [9.52, 1.55, 1.7], "O35": [2.28, 6.34, 6.64], "O36": [9.49, 0.78, 10.05], "O37": [1.32, 7.17, 3.48], "O38": [3.7, 0.89, 0.93], "O39": [1.83, 5.41, 9.43], "O40": [3.73, 10.24, 10.18], "O41": [3.15, 4.97, 3.31], "O42": [10.23, 10.97, 6.58], "O43": [1.46, 1.49, 5.5], "O44": [0.58, 9.13, 5.17], "O45": [6.75, 1.93, 5.93], "O46": [3.51, 2.12, 3.72], "O47": [2.32, 4.02, 0.86], "O48": [6.95, 8.31, 8.52], "O49": [8.75, 9.08, 10.48], "O50": [0.47, 4.95, 4.96], "O51": [6.54, 6.06, 4.81], "O52": [5.69, 9.83, 1.75], "O53": [7.14, 3.56, 0.11], "O54": [5.52, 7.39, 3.0], "O55": [8.14, 7.61, 2.1], "O56": [1.34, 7.93, 8.83], "O57": [5.59, 1.83, 9.49], "O58": [9.43, 2.62, 5.8], "O59": [5.1, 4.12, 5.14], "O60": [5.49, 11.17, 4.68], "O61": [5.88, 7.73, 0.26], "O62": [5.42, 10.62, 7.65], "O63": [3.34, 3.02, 9.01], "O64": [6.24, 2.22, 3.41], "O65": [7.73, 0.83, 7.91], "O66": [9.6, 9.26, 8.29], "O67": [8.37, 7.79, 5.57], "O68": [8.86, 3.25, 8.81], "O69": [8.22, 0.63, 4.18], "O70": [10.38, 9.05, 2.5], "O71": [9.11, 6.4, 3.88], "O72": [7.87, 10.01, 6.6], "Ti73": [10.1, 7.09, 2.41], "Ti74": [6.88, 0.27, 3.06], "Ti75": [0.61, 5.41, 10.81], "Ti76": [2.98, 2.71, 10.76], "Ti77": [8.49, 1.1, 5.98], "Ti78": [5.48, 0.38, 0.22], "Ti79": [4.95, 5.67, 3.89], "Ti80": [7.42, 7.51, 3.91], "Ti81": [9.43, 6.11, 5.74], "Ti82": [3.8, 7.49, 6.71], "Ti83": [4.58, 8.16, 1.65], "Ti84": [1.9, 1.37, 3.67], "Ti85": [1.07, 6.27, 8.04], "Ti86": [3.83, 9.94, 8.34], "Ti87": [7.85, 9.9, 8.75], "Ti88": [0.51, 3.39, 6.18], "Ti89": [2.47, 10.56, 0.81], "Ti90": [1.44, 9.22, 3.44], "Ti91": [6.04, 1.59, 7.64], "Ti92": [1.59, 10.61, 6.23], "Ti93": [5.01, 2.14, 4.78], "Ti94": [0.11, 8.61, 9.93], "Ti95": [6.15, 4.94, 6.49], "Ti96": [5.8, 7.1, 9.22], "Ti97": [2.7, 2.28, 7.46], "Ti98": [3.92, 4.97, 1.14], "Ti99": [9.79, -0.08, 1.13], "Ti100": [6.17, 9.84, 5.77], "Ti101": [9.58, 9.05, 6.4], "Ti102": [9.91, 3.35, 2.09], "Ti103": [5.78, 3.96, 9.72], "Ti104": [6.61, 3.27, 1.87], "Ti105": [8.69, 4.97, 8.52], "Ti106": [7.34, 8.94, 0.95], "Ti107": [10.29, 2.3, 9.58], "Re108": [2.11, 5.84, 4.5]}}, "gap_in_hse06_ev": 4.27, "gap_in_r2scan_ev": 3.01, "levels": [{"charges": "+3/+2", "above_valence_edge_in_hse06_ev": 2.33, "below_conduction_edge_in_hse06_ev": 1.94, "above_valence_edge_in_r2scan_ev": 1.75}, {"charges": "+2/+1", "above_valence_edge_in_hse06_ev": 2.74, "below_conduction_edge_in_hse06_ev": 1.53, "above_valence_edge_in_r2scan_ev": 2.13}, {"charges": "+1/0", "above_valence_edge_in_hse06_ev": 3.08, "below_conduction_edge_in_hse06_ev": 1.18, "above_valence_edge_in_r2scan_ev": 2.42}, {"charges": "0/−1", "above_valence_edge_in_hse06_ev": 3.52, "below_conduction_edge_in_hse06_ev": 0.75, "above_valence_edge_in_r2scan_ev": 3.1, "notes_on_hse06": ["Here a carrier lies mainly on the film's atoms beyond the defect's first neighbours at charge −1, in a trap that the film has anyway or that the defect made."]}], "vertical_levels": [{"from_charge": "+3", "to_charge": "+2", "above_valence_edge_in_hse06_ev": 3.43, "below_conduction_edge_in_hse06_ev": 0.84}, {"from_charge": "+2", "to_charge": "+3", "above_valence_edge_in_hse06_ev": 1.05, "below_conduction_edge_in_hse06_ev": 3.21}, {"from_charge": "+2", "to_charge": "+1", "above_valence_edge_in_hse06_ev": 3.82, "below_conduction_edge_in_hse06_ev": 0.45}, {"from_charge": "+1", "to_charge": "+2", "above_valence_edge_in_hse06_ev": 1.64, "below_conduction_edge_in_hse06_ev": 2.63}, {"from_charge": "0", "to_charge": "+1", "above_valence_edge_in_hse06_ev": 1.87, "below_conduction_edge_in_hse06_ev": 2.4}], "u_by_charge_in_hse06_ev": {"+2": 0.41, "+1": 0.34}, "states_in_hse06": [{"charge": "+3", "unpaired_electrons": 0, "lowest_of_the_charges_tried_at_fermi_levels": "below 2.33 eV", "formation_energy_in_r2scan_ev": 0.02, "correction_included_in_hse06_ev": 0.55, "bonds_of_the_added_Re": "O at 1.70, O at 1.72, O at 1.76, O at 1.92, O at 1.95 Å", "unpaired_electrons_tried_in_either_method": [0], "starts": {"HSE06": 1, "r²SCAN": 8}, "largest_force_ev_per_angstrom": 0.017, "relaxed_positions_of_atoms_that_moved_over_0.15_angstrom": {"O6": [2.19, 3.61, 6.47], "O17": [10.41, 3.91, 10.83], "O20": [3.6, 6.64, 1.56], "O22": [0.73, 2.29, 8.09], "O24": [3.86, 6.59, 4.91], "O34": [9.61, 1.66, 1.2], "O36": [9.45, 0.6, 9.9], "O37": [1.59, 7.14, 3.7], "O41": [2.88, 4.74, 3.67], "O70": [10.41, 8.86, 2.56], "O71": [9.19, 6.56, 3.91], "Ti73": [9.85, 7.12, 2.25], "Ti79": [5.13, 5.65, 3.9], "Ti88": [0.37, 3.2, 6.58], "Ti98": [4.02, 4.99, 0.96], "Ti107": [10.15, 2.22, 9.79], "Re108": [2.08, 5.83, 4.7]}}, {"charge": "+2", "unpaired_electrons": 1, "carriers": "on or beside the defect", "lowest_of_the_charges_tried_at_fermi_levels": "above 2.33 eV and below 2.74 eV", "formation_energy_in_r2scan_ev": 1.76, "correction_included_in_hse06_ev": 0.34, "bonds_of_the_added_Re": "O at 1.70, O at 1.84, O at 1.85, O at 1.97, O at 1.99, O at 2.50 Å", "atoms_with_most_spin": [{"atom": "Re108", "spin": 0.7}], "unpaired_electrons_tried_in_either_method": [1], "starts": {"HSE06": 2, "r²SCAN": 8}, "largest_force_ev_per_angstrom": 0.03, "relaxed_positions_of_atoms_that_moved_over_0.15_angstrom": {"O2": [5.42, 4.72, 2.31], "O20": [3.61, 6.6, 1.57], "O37": [1.38, 7.04, 3.7], "O40": [3.59, 10.15, 10.13], "O41": [2.88, 4.74, 3.59], "O70": [10.45, 8.93, 2.58], "Ti88": [0.39, 3.32, 6.35], "Ti98": [3.99, 4.94, 0.95], "Re108": [2.04, 5.68, 4.73]}}, {"charge": "+1", "unpaired_electrons": 2, "carriers": "on or beside the defect", "lowest_of_the_charges_tried_at_fermi_levels": "above 2.74 eV and below 3.08 eV", "formation_energy_in_r2scan_ev": 3.89, "correction_included_in_hse06_ev": 0.13, "bonds_of_the_added_Re": "O at 1.81, O at 1.88, O at 1.99, O at 2.02, O at 2.05, O at 2.14 Å", "atoms_with_most_spin": [{"atom": "Re108", "spin": 1.4}, {"atom": "O41", "spin": 0.14, "from_the_added_atom_angstrom": 1.8, "bonds": "Re at 1.81, Ti at 2.06, Ti at 2.66 Å"}], "other_minima": [{"uncorrected_energy_over_this_in_hse06_ev": 0.07, "unpaired_electrons": 2}, {"uncorrected_energy_over_this_in_hse06_ev": 0.16, "unpaired_electrons": 0}], "unpaired_electrons_tried_in_either_method": [0, 2], "starts": {"HSE06": 3, "r²SCAN": 13}, "largest_force_ev_per_angstrom": 0.018, "relaxed_positions_of_atoms_that_moved_over_0.15_angstrom": {"O6": [2.29, 3.84, 6.13], "O14": [10.67, 5.16, 2.05], "O15": [5.12, 8.49, 5.9], "O24": [3.8, 6.56, 5.04], "O37": [1.45, 7.07, 3.65], "O40": [3.58, 10.17, 10.16], "O41": [3.1, 4.88, 3.49], "O55": [7.91, 7.63, 2.11], "O63": [3.26, 2.94, 8.88], "O70": [10.46, 8.93, 2.62], "Ti73": [10.42, 6.96, 2.6], "Ti88": [0.36, 3.31, 6.27], "Ti97": [2.71, 2.29, 7.28], "Ti98": [3.98, 4.94, 0.97], "Re108": [2.14, 5.47, 4.9]}}, {"charge": "0", "unpaired_electrons": 3, "carriers": "on or beside the defect", "lowest_of_the_charges_tried_at_fermi_levels": "above 3.08 eV and below 3.52 eV", "formation_energy_in_r2scan_ev": 6.31, "bonds_of_the_added_Re": "O at 1.96, O at 2.01, O at 2.02, O at 2.08, O at 2.08, O at 2.12 Å", "atoms_with_most_spin": [{"atom": "Re108", "spin": 2.19}, {"atom": "O41", "spin": 0.14, "from_the_added_atom_angstrom": 2.0, "bonds": "Ti at 1.96, Re at 2.01, Ti at 2.12 Å"}, {"atom": "O50", "spin": 0.12, "from_the_added_atom_angstrom": 2.0, "bonds": "Ti at 1.96, Ti at 1.97, Re at 2.02 Å"}, {"atom": "O24", "spin": 0.1, "from_the_added_atom_angstrom": 2.0, "bonds": "Ti at 1.89, Re at 1.96, Ti at 1.97 Å"}], "other_minima": [{"uncorrected_energy_over_this_in_hse06_ev": 0.37, "unpaired_electrons": 1}], "unpaired_electrons_tried_in_either_method": [1, 3], "starts": {"HSE06": 2, "r²SCAN": 12}, "largest_force_ev_per_angstrom": 0.018, "relaxed_positions_of_atoms_that_moved_over_0.15_angstrom": {"O6": [2.32, 3.84, 6.08], "O14": [10.7, 5.16, 2.03], "O15": [5.11, 8.49, 5.91], "O24": [3.86, 6.53, 5.03], "O37": [1.51, 7.09, 3.63], "O40": [3.56, 10.17, 10.14], "O41": [3.28, 4.94, 3.23], "O50": [0.29, 4.88, 4.94], "O55": [7.87, 7.63, 2.09], "O63": [3.27, 2.99, 8.87], "O70": [10.48, 8.92, 2.61], "Ti73": [10.46, 6.95, 2.59], "Ti97": [2.7, 2.33, 7.27], "Re108": [2.21, 5.49, 4.83]}}, {"charge": "−1", "unpaired_electrons": 2, "carriers": "some trapped elsewhere in the film", "lowest_of_the_charges_tried_at_fermi_levels": "above 3.52 eV", "formation_energy_in_r2scan_ev": 9.41, "correction_included_in_hse06_ev": -0.09, "bonds_of_the_added_Re": "O at 1.96, O at 2.00, O at 2.01, O at 2.01, O at 2.09, O at 2.16 Å", "atoms_with_most_spin": [{"atom": "Re108", "spin": 2.15}, {"atom": "Ti88", "spin": -0.42, "from_the_added_atom_angstrom": 3.1, "bonds": "O at 1.84, O at 1.97, O at 1.99, O at 2.02, O at 2.03, O at 2.21 Å"}, {"atom": "Ti97", "spin": -0.35, "from_the_added_atom_angstrom": 4.0, "bonds": "O at 1.89, O at 1.93, O at 1.98, O at 1.98, O at 2.02, O at 2.19 Å"}, {"atom": "O41", "spin": 0.13, "from_the_added_atom_angstrom": 2.0, "bonds": "Ti at 1.96, Re at 2.01, Ti at 2.11 Å"}], "other_minima": [{"uncorrected_energy_over_this_in_hse06_ev": 0.03, "unpaired_electrons": 4}, {"uncorrected_energy_over_this_in_hse06_ev": 0.65, "unpaired_electrons": 0, "carriers": "on or beside the defect"}], "unpaired_electrons_tried_in_either_method": [0, 2, 4], "starts": {"HSE06": 3, "r²SCAN": 12}, "largest_force_ev_per_angstrom": 0.02, "relaxed_positions_of_atoms_that_moved_over_0.15_angstrom": {"O6": [2.39, 3.88, 6.03], "O14": [10.7, 5.17, 2.04], "O24": [3.86, 6.53, 5.02], "O37": [1.51, 7.11, 3.6], "O40": [3.54, 10.15, 10.12], "O41": [3.29, 4.95, 3.21], "O50": [0.29, 4.92, 4.94], "O54": [5.37, 7.37, 3.02], "O55": [7.86, 7.64, 2.09], "O63": [3.24, 2.99, 8.88], "O70": [10.46, 8.93, 2.6], "Ti73": [10.47, 6.96, 2.59], "Ti97": [2.6, 2.32, 7.24], "Re108": [2.21, 5.48, 4.83]}}]}